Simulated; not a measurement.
{"formula": "V(BF4)F", "space_group": "C2/c", "property": "Raman spectrum", "method": {"name": "harmonic modes at Γ, from force constants by displacements in r²SCAN+U, and Raman tensors by perturbation theory in PBEsol, with Placzek's formula for a powder's areas at 532 nm and 300 K, off resonance", "program": "The DFT code, with our own scripts for the modes, their symmetries and their areas", "known_error": "In our tests on 11 magnets with a gap, ten of them with a U, half of 62 measured Raman lines were met within 1.2%, and nine in ten within 3.8%."}, "notes": ["Strongest means of largest area. Widths aren't calculated, and a narrow line may stand taller.", "At third order the DFT code takes a magnet only in a GGA without a U, whose gap is usually far too narrow, and the response may then be several times too large. So the lines' areas, the permittivity and any longitudinal frequency are unsettled, and nothing that rests on them counts as a value.", "A mode whose frequency is imaginary or zero has no Raman strength.", "Only a few kinds of bond are examined in naming a mode's motion, so it may also stretch others.", "Scattering by magnons is left out.", "A negative frequency is an imaginary one.", "The remaining notes are on the crystal's structure and ground state.", "In our tests on five chlorides and bromides, the gap in r²SCAN with a U was up to 1.5 eV too narrow. We have tested no fluoride, whose gap may be several eV too narrow.", "r²SCAN+U can choose the wrong magnetic order, or give one to a crystal that really has none."], "caution": "Some of these results are doubtful; see the notes after them.", "values": {"lines_allowed_by_symmetry": 18, "strongest_line_cm-1": null, "strongest_line_percent_of_area": null, "strongest_line_efficiency_1e-9_per_cm_per_sr": null, "total_efficiency_1e-9_per_cm_per_sr": null, "lines": [{"frequency_cm-1": -9, "symmetry": "Bg", "area_percent_of_strongest": null, "kinetic_energy_and_motion": "F 97%; turns BF₄ groups"}, {"frequency_cm-1": 66, "symmetry": "Bg", "area_percent_of_strongest": null, "kinetic_energy_and_motion": "F 93%; shifts BF₄ groups"}, {"frequency_cm-1": 102, "symmetry": "Ag", "area_percent_of_strongest": null, "kinetic_energy_and_motion": "F 96%; turns BF₄ groups"}, {"frequency_cm-1": 148, "symmetry": "Bg", "area_percent_of_strongest": null, "kinetic_energy_and_motion": "F 98%"}, {"frequency_cm-1": 176, "symmetry": "Bg", "area_percent_of_strongest": null, "kinetic_energy_and_motion": "F 92%; shifts BF₄ groups"}, {"frequency_cm-1": 184, "symmetry": "Ag", "area_percent_of_strongest": null, "kinetic_energy_and_motion": "F 93%; shifts BF₄ groups"}, {"frequency_cm-1": 202, "symmetry": "Bg", "area_percent_of_strongest": null, "kinetic_energy_and_motion": "F 96%"}, {"frequency_cm-1": 242, "symmetry": "Ag", "area_percent_of_strongest": null, "kinetic_energy_and_motion": "F 100%"}, {"frequency_cm-1": 340, "symmetry": "Ag", "area_percent_of_strongest": null, "kinetic_energy_and_motion": "F 100%; bends BF₄ groups"}, {"frequency_cm-1": 387, "symmetry": "Ag", "area_percent_of_strongest": null, "kinetic_energy_and_motion": "F 100%; bends BF₄ groups"}, {"frequency_cm-1": 517, "symmetry": "Bg", "area_percent_of_strongest": null, "kinetic_energy_and_motion": "F 99%; stretches V–F"}, {"frequency_cm-1": 530, "symmetry": "Bg", "area_percent_of_strongest": null, "kinetic_energy_and_motion": "F 91%; bends BF₄ groups"}, {"frequency_cm-1": 531, "symmetry": "Ag", "area_percent_of_strongest": null, "kinetic_energy_and_motion": "F 91%; bends BF₄ groups"}, {"frequency_cm-1": 557, "symmetry": "Bg", "area_percent_of_strongest": null, "kinetic_energy_and_motion": "F 92%; bends BF₄ groups"}, {"frequency_cm-1": 798, "symmetry": "Ag", "area_percent_of_strongest": null, "kinetic_energy_and_motion": "F 100%; stretches B–F symmetrically"}, {"frequency_cm-1": 1034, "symmetry": "Bg", "area_percent_of_strongest": null, "kinetic_energy_and_motion": "B 80%, F 20%; stretches B–F antisymmetrically"}, {"frequency_cm-1": 1035, "symmetry": "Ag", "area_percent_of_strongest": null, "kinetic_energy_and_motion": "B 80%, F 20%; stretches B–F antisymmetrically"}, {"frequency_cm-1": 1106, "symmetry": "Bg", "area_percent_of_strongest": null, "kinetic_energy_and_motion": "B 79%, F 21%; stretches B–F antisymmetrically"}], "optical_modes_by_where_symmetry_allows_them": {"Raman": "8Ag + 10Bg", "infrared": "10Au + 11Bu"}, "mean_electronic_permittivity_in_PBEsol": null}, "structure": {"cell": {"a": 7.015, "b": 7.951, "c": 7.423, "beta": 117.48}, "sites": [["V", "4a", 0, 0, 0], ["B", "4e", 0, 0.3422, 0.25], ["F", "4e", 0, 0.9057, 0.25], ["F", "8f", 0.0793, 0.2409, 0.1451], ["F", "8f", 0.1653, 0.4437, 0.3891]], "relaxed_in": "r²SCAN+U (U = 1 eV on V)", "starting_structure": "a calculated one from the Alexandria database"}, "ground_state": {"method": "r²SCAN+U", "program": "dft", "energy_above_hull_meV_per_atom": 26, "magnetic_order": "antiferromagnetic"}, "notes_on_the_results": {"notes": ["By the unsettled areas, the line of largest area above 50 cm⁻¹, at 242 cm⁻¹ and of symmetry Ag, has an efficiency of 36.1 × 10⁻⁹ per cm and steradian, and 49% of the area of all the lines above 50 cm⁻¹. Together, they have 73.9 × 10⁻⁹ per cm and steradian.", "In the vibration at 242 cm⁻¹, with the largest move of an atom taken as 0.1 Å, the first-order changes of length include 0.00 to +0.04 Å for V–F (2.00 to 2.15 Å long, and changing most at 2.00).", "For the three strongest lines by the unsettled areas, the sites with at least 15% of the kinetic energy are: F1 (97%) in the Ag line at 242 cm⁻¹; F3 (58%) and F2 (33%) in the Ag line at 184 cm⁻¹; F3 (53%) and F2 (47%) in the Ag line at 798 cm⁻¹. An element's sites are numbered in the structure's order.", "With a least direct gap of only 1.14 eV in PBEsol, the Raman strengths are rough, and in our test a gap of 1.2 eV gave ZnO the wrong strongest line. They grow fast as a gap narrows, so any error in the gap shows in them, and a laser of 2.33 eV that is near the real gap, or above it, gives other strengths, by resonance.", "The lowest frequency is too near zero to tell whether the crystal would distort, since for such a vibration a real one under 30 cm⁻¹ can't be told from an imaginary one.", "Its harmonic spectrum, by frozen waves, leaves it unsettled whether any mode is imaginary. The lowest came out at 10i cm⁻¹ at Γ.", "The remaining notes are on the crystal's structure and ground state.", "In rougher runs, whose k-points may differ, another magnetic order lies only 2.3 meV per V above the one that is given, and has a gap in r²SCAN+U that is about 0.4 eV narrower."]}, "run_times": {"this_property": ["r²SCAN+U finite-difference Γ-point phonons with their ground state (14 atoms, 63 k-points, spin-polarised): 3.5 min on 16 vCPUs (AMD EPYC).", "PBEsol single point (14 atoms, 63 k-points, spin-polarised): 15 s on 4 vCPUs (Intel Xeon).", "PBEsol single point (14 atoms, 243 k-points, spin-polarised): 20 s on 16 vCPUs (Intel Xeon).", "PBEsol DFPT Raman tensors and χ⁽²⁾ with their ground state (14 atoms, 75 k-points, 144-point k-mesh for the field's response in a reduced basis, spin-polarised): 33 min on 16 vCPUs (Intel Xeon).", "PBEsol single point with band energies, 2 runs (14 atoms, 243 k-points, spin-polarised): 27 s (bands at 152 k-points) and 27 s (bands at 43 k-points) on 16 vCPUs (Intel Xeon).", "Together these used 10 vCPU-hours."]}}